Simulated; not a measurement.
{"formula": "CoPtTaO6", "space_group": "P4_2nm", "property": "orbital make-up of the electronic states", "method": {"name": "r²SCAN+U (U = 2.3 eV on Co), with Löwdin's projections of the states", "program": "our DFT code", "known_error": "In our tests on eleven compounds of Cr to Ni, VASP's U, which acts on other orbitals than our DFT code's, gave the d states 1 to 9 points more of the valence edge, in one made the lowest empty state another band's, and moved the d states' centre up by up to 0.4 eV and the anion's p down by up to 0.6 in the five where those were compared, while another choice of orbitals often changes a share by 10 to 60% of itself."}, "notes": ["Our DFT code projects the states on free atoms' orbitals, made orthogonal by Löwdin's method, and our own script averages over energy, so counts and shares are approximate.", "A shell's centre is the mean energy of the middle 80% of its filled states, over all its element's atoms, and its marks are the means around their 10% and 90% points. Its count includes its share of the bonds, so a formally empty shell has one too.", "What a shell has below the lowest energy that is counted, as in the 2s bands of N, O and F, is left out, so its count can be short.", "Energies are from the valence-band top, and states are counted down to −12 eV. A shell may have gaps between its marks, so its centre is a mean and needn't be a level. Weight in a distant band can pull a mark far out, and the centre too.", "The U lowers the filled states of the shell that it acts on and raises the empty ones, so these figures depend on its size.", "The shares of the highest filled and the lowest empty state are means over any states that are degenerate with them. Those within 0.3 eV can differ, since a flatter band nearby can outweigh that state.", "The rest of the states lies in shells that aren't named, such as most elements' outer s, or in no orbital, as between the atoms. Most metals' empty p shells aren't projected on, so their neighbours' counts and shares take in part of that weight.", "These states are calculated without spin–orbit coupling, which would split Pt 5d and Ta 5d.", "The remaining notes are on the crystal's structure and ground state.", "In a compound of low-spin Fe, Co or Ni without moments, the gap in r²SCAN+U can be too wide as well as too narrow."], "structure": {"cell": {"a": 4.571, "c": 9.012}, "sites": [["Co", "2a", 0, 0, 0], ["Pt", "2a", 0, 0, 0.3357], ["Ta", "2a", 0, 0, 0.665], ["O", "4c", 0.1903, 0.1903, 0.1615], ["O", "4c", 0.1915, 0.1915, 0.8353], ["O", "4c", 0.2068, 0.2068, 0.5069]], "relaxed_in": "r²SCAN+U (U = 2.3 eV on Co)", "starting_structure": "a calculated one from the Alexandria database"}, "values": {"filled_shells": {"Co 3d": {"electrons_per_atom": 7.1, "centre_eV": -2.81, "lower_mark_eV": -5.6, "upper_mark_eV": -1.1}, "Pt 5d": {"electrons_per_atom": 7.6, "centre_eV": -4.02, "lower_mark_eV": -7.1, "upper_mark_eV": -0.6}, "Ta 5d": {"electrons_per_atom": 2.3, "centre_eV": -4.85, "lower_mark_eV": -7.3, "upper_mark_eV": -1.8}, "O 2p": {"electrons_per_atom": 4.9, "centre_eV": -3.89, "lower_mark_eV": -6.8, "upper_mark_eV": -1.0}}, "shares_within_0.3_eV_of_the_valence_band_top_percent": {"O 2p": 59, "Pt 5d": 27, "Co 3d": 11, "Ta 5d": 1, "the rest": 1}, "shares_within_0.3_eV_of_the_conduction_band_bottom_percent": {"Co 3d": 33, "Pt 5d": 27, "O 2p": 16, "Ta 5d": 14, "the rest": 11}, "shares_of_the_highest_filled_state_percent": {"O 2p": 64, "Pt 5d": 28, "Co 3d": 7, "the rest": 1}, "shares_of_the_lowest_empty_state_percent": {"Co 3d": 44, "Pt 5d": 27, "O 2p": 11, "Ta 5d": 6, "the rest": 13}}, "ground_state": {"method": "r²SCAN+U", "program": "our DFT code", "energy_above_hull_meV_per_atom": 46, "magnetic_order": "none"}, "run_times": {"this_property": ["Our DFT code, r²SCAN+U single point with density of states (18 atoms, 108 k-points, 864-point k-mesh for the density of states): 38 s on 16 vCPUs (Intel Xeon)."]}}